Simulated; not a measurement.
{"formula": "Mn2Ni3Rh3", "space_group": "Pmmm", "property": "altermagnetism and spin splitting", "method": {"name": "r²SCAN", "program": "dft", "known_error": "Its classing of a given order agreed with a second analysis for all 137 antiferromagnets in our tests, so it is as sure as the calculated order and structure."}, "notes": ["The remaining notes are on the crystal's structure and ground state.", "r²SCAN can give a metal moments that are too large, or that the real one lacks, and can choose the wrong order."], "values": {"is_altermagnet": false, "largest_spin_moment_within_a_sphere_μB": 3.61}, "structure": {"cell": {"a": 3.723, "b": 3.729, "c": 7.242}, "sites": [["Mn", "2q", 0, 0, 0.2432], ["Ni", "1e", 0, 0.5, 0], ["Ni", "2t", 0.5, 0.5, 0.2466], ["Rh", "1b", 0.5, 0, 0], ["Rh", "1d", 0.5, 0, 0.5], ["Rh", "1g", 0, 0.5, 0.5]], "relaxed_in": "r²SCAN", "starting_structure": "a calculated one from the Alexandria database"}, "ground_state": {"method": "r²SCAN", "program": "dft", "energy_above_hull_meV_per_atom": 37, "magnetic_order": "antiferromagnetic"}, "notes_on_the_results": {"notes": ["In the calculated order, spins are parallel out to 3.57 Å, and opposed in all of the Ni2–Ni2 pairs at 3.67 Å and in 1/5 of the Mn–Mn pairs at 3.72 Å. An element's sites are numbered as they come in the structure. The real crystal's pattern can be another.", "It isn't an altermagnet, since a translation takes one spin's atoms to the other's, which makes the two spins' bands the same at every k-point. None of the orders that were searched is one."]}}